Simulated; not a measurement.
{"material": "amorphous Al₀.₆Si₀.₄N₁.₁₃ on GaN", "family": "amorphous insulators on GaN and silicon carbide", "design": {"channel": "GaN", "host": "Al", "guest": "Si", "share": 0.4, "nitrogen": 1}, "what": "one cell of amorphous Al₀.₆Si₀.₄N₁.₁₃", "formula": "Al40N76Si27", "method": "Quenched from the melt with the learned potential PET-MAD, which also gave the vibrations, and relaxed with its cell in r²SCAN (our DFT code). The gap with vibrations is from one snapshot, so its difference from the gap at rest is noisy. A gap is at Γ. It passes over one filled level for every 20 anions, and up to as many empty ones that are spread over fewer than ten atoms. The optical permittivity is from r²SCAN in VASP.", "check_against_measurements": {"summary": "Barriers for holes were compared with 18 photoemission values from three groups, mostly of simple oxides on GaN. A change of insulator within one group's values was 0.63 eV off, against 1.03 eV for predicting no change, but among the metal oxides alone it was hardly better than predicting no change. Barriers for electrons failed the same check (1.6 eV off, no better than no change), and oxynitrides, the interface's own dipole and the other properties are unchecked.", "properties": {"barrier for holes": {"bar": "missed, with an error in a change of 0.63 eV, where 0.5 was allowed and predicting no change gives 1.03", "least_change_taken_as_resolved": "0.65 eV"}}, "failed": {"barrier for electrons": "an error in a change of 1.63 eV, against a bar of 0.50 and 1.60 for predicting no change"}}, "known_limit": "Against 12 measured cases on GaN and SiC, ten of this method's conduction edges were within about 0.8 eV, as often high as low. MgO's was about 3 eV too low, and that of an oxide of Al and Ti 1.5 eV too high. So a change in the barrier for electrons between insulators was no better than predicting none.", "caveats": ["By our own rule, a cell is partly crystallised if its cations' strongest Bragg peak is over half a perfect crystal's. Glassy ones have 0.15 to 0.4 of it, and some lie between.", "The hybrid's gaps of these glasses can miss those of real films by about 2 eV either way. Silica's is 9.9 eV against a measured 8.9 (Afanas'ev and Stesmans, 2000), and MgO's barriers on GaN are 2.3 eV for holes and 0.1 for electrons, against a measured 1.2 and 2.8 (Supardan and colleagues, 2019)."], "quench_ps": 13.8, "partly_crystallised": false, "density_g_cm3": 2.81, "optical_permittivity_zz": 4.036, "gap_ev": {"r2scan": 2.363, "hse06": 3.111, "dielectric_dependent_pbe0": 3.833, "dielectric_dependent_pbe0_with_vibrations": 4.266}, "cations": {"Al": {"anions_around": 4.0, "median_bond_angstrom": 1.895}, "Si": {"anions_around": 3.963, "median_bond_angstrom": 1.738}}, "largest_force_left_ev_angstrom": 0.027, "structure_from_learned_potential": {"lattice_angstrom": [[12.044, 0.0, 0.0], [0.0, 12.044, 0.0], [0.0, 0.0, 12.044]], "sites_fractional": [["Si", 0.4854, 0.0615, 0.6268], ["N", 0.8971, 0.7558, 0.9858], ["N", 0.1202, 0.1273, 0.0945], ["N", 0.8946, 0.8003, 0.7506], ["N", 0.2867, 0.2912, 0.7617], ["Al", 0.2278, 0.4419, 0.7955], ["N", 0.0834, 0.2761, 0.6208], ["Al", 0.4456, 0.306, 0.0223], ["Al", 0.6699, 0.0079, 0.2773], ["N", 0.9198, 0.1614, 0.2524], ["Si", 0.252, 0.9801, 0.6799], ["N", 0.6295, 0.5096, 0.1411], ["N", 0.6371, 0.0589, 0.1352], ["Al", 0.4066, 0.9112, 0.8918], ["N", 0.3389, 0.8219, 0.998], ["N", 0.5222, 0.824, 0.8411], ["N", 0.2733, 0.9406, 0.8159], ["N", 0.1333, 0.8643, 0.0557], ["Al", 0.0666, 0.9968, 0.0443], ["Si", 0.0263, 0.3838, 0.6886], ["N", 0.3609, 0.013, 0.1599], ["Al", 0.0354, 0.4049, 0.945], ["Al", 0.6904, 0.8077, 0.3534], ["Si", 0.4146, 0.3173, 0.2238], ["Al", 0.2105, 0.8402, 0.9111], ["Si", 0.3764, 0.5849, 0.6533], ["N", 0.6779, 0.1677, 0.3179], ["N", 0.1806, 0.7091, 0.4174], ["Si", 0.3634, 0.1069, 0.4784], ["N", 0.9322, 0.1276, 0.754], ["N", 0.6625, 0.8179, 0.0153], ["Al", 0.239, 0.4718, 0.0882], ["Al", 0.9794, 0.8214, 0.8771], ["N", 0.9716, 0.3477, 0.8219], ["Si", 0.3747, 0.4768, 0.388], ["N", 0.0727, 0.7424, 0.608], ["Al", 0.8588, 0.056, 0.8825], ["N", 0.2474, 0.6226, 0.0663], ["N", 0.1031, 0.497, 0.7298], ["Si", 0.1176, 0.4397, 0.3366], ["N", 0.7477, 0.2785, 0.1553], ["N", 0.4982, 0.1408, 0.5058], ["N", 0.2457, 0.4139, 0.3885], ["Si", 0.2294, 0.2714, 0.3639], ["Si", 0.3858, 0.8864, 0.5097], ["Al", 0.5888, 0.782, 0.1564], ["N", 0.6609, 0.3391, 0.5016], ["N", 0.3767, 0.5917, 0.3035], ["Al", 0.2479, 0.2613, 0.9076], ["N", 0.8746, 0.9303, 0.594], ["N", 0.4716, 0.3992, 0.3195], ["Al", 0.2688, 0.8965, 0.1215], ["Al", 0.6233, 0.9285, 0.9051], ["N", 0.8724, 0.5796, 0.8232], ["N", 0.6148, 0.5903, 0.8896], ["N", 0.2608, 0.2004, 0.4782], ["N", 0.7288, 0.5788, 0.6663], ["N", 0.3432, 0.1881, 0.9927], ["Si", 0.3498, 0.7144, 0.095], ["N", 0.3671, 0.9847, 0.4078], ["Al", 0.4784, 0.1469, 0.865], ["N", 0.9897, 0.9751, 0.9126], ["Al", 0.0273, 0.2268, 0.1664], ["N", 0.5011, 0.6612, 0.6528], ["Al", 0.0356, 0.6536, 0.4653], ["N", 0.2605, 0.8806, 0.5806], ["Al", 0.014, 0.1395, 0.6123], ["Al", 0.4167, 0.9204, 0.2807], ["Si", 0.8977, 0.6135, 0.956], ["Al", 0.4892, 0.0669, 0.0902], ["N", 0.1885, 0.396, 0.9509], ["N", 0.5693, 0.8797, 0.2707], ["N", 0.2605, 0.6589, 0.6429], ["Al", 0.1176, 0.6767, 0.0144], ["N", 0.6971, 0.7939, 0.6767], ["N", 0.7556, 0.2639, 0.7396], ["Si", 0.9725, 0.2053, 0.3797], ["Al", 0.1291, 0.6479, 0.7247], ["Al", 0.4798, 0.5264, 0.1936], ["N", 0.9529, 0.3473, 0.0742], ["Al", 0.0552, 0.0531, 0.7999], ["Al", 0.7863, 0.3001, 0.5726], ["Si", 0.877, 0.2457, 0.8148], ["N", 0.7358, 0.7223, 0.2034], ["Si", 0.6361, 0.1923, 0.1788], ["N", 0.8621, 0.3067, 0.3964], ["Si", 0.9419, 0.7983, 0.6048], ["N", 0.8683, 0.5118, 0.2331], ["Si", 0.7504, 0.5748, 0.1818], ["Si", 0.7766, 0.7487, 0.0616], ["Al", 0.5052, 0.6611, 0.4877], ["Al", 0.7, 0.1219, 0.7038], ["Al", 0.7766, 0.6922, 0.7681], ["N", 0.5057, 0.2329, 0.1452], ["N", 0.8964, 0.4154, 0.6229], ["N", 0.0866, 0.2813, 0.3287], ["Al", 0.8939, 0.4535, 0.3759], ["N", 0.3218, 0.7942, 0.2236], ["Si", 0.9805, 0.4761, 0.1441], ["N", 0.1341, 0.0603, 0.6774], ["N", 0.7276, 0.3902, 0.9506], ["N", 0.7447, 0.1235, 0.5539], ["N", 0.4315, 0.5112, 0.5203], ["N", 0.3856, 0.4176, 0.1129], ["N", 0.6445, 0.6901, 0.4376], ["Si", 0.7922, 0.8955, 0.7065], ["Al", 0.586, 0.5617, 0.7397], ["Al", 0.55, 0.412, 0.558], ["N", 0.5518, 0.1165, 0.7349], ["Al", 0.5474, 0.7144, 0.948], ["Al", 0.5424, 0.806, 0.6911], ["Si", 0.8121, 0.3016, 0.0311], ["N", 0.5043, 0.0208, 0.945], ["Al", 0.6304, 0.1957, 0.4629], ["Si", 0.8398, 0.5063, 0.7084], ["N", 0.487, 0.6789, 0.0954], ["N", 0.9563, 0.1034, 0.4753], ["N", 0.4916, 0.9187, 0.6022], ["Si", 0.8025, 0.2351, 0.2808], ["N", 0.7828, 0.598, 0.0386], ["Si", 0.8308, 0.0215, 0.488], ["N", 0.1122, 0.4644, 0.1958], ["N", 0.0251, 0.5108, 0.4144], ["N", 0.5638, 0.4136, 0.71], ["N", 0.7635, 0.9454, 0.3833], ["N", 0.3419, 0.0816, 0.632], ["N", 0.0096, 0.554, 0.0193], ["N", 0.1095, 0.7316, 0.8647], ["N", 0.7424, 0.9869, 0.8079], ["Al", 0.2265, 0.2114, 0.634], ["N", 0.8403, 0.1919, 0.9451], ["Al", 0.4304, 0.3696, 0.7742], ["N", 0.3621, 0.5054, 0.769], ["Si", 0.3069, 0.7105, 0.3439], ["Si", 0.6716, 0.5115, 0.9986], ["N", 0.5117, 0.296, 0.8878], ["N", 0.398, 0.7619, 0.4449], ["N", 0.3001, 0.237, 0.2462], ["N", 0.8888, 0.704, 0.5127], ["Al", 0.7408, 0.686, 0.5499], ["Al", 0.6472, 0.3378, 0.8223], ["Al", 0.273, 0.1404, 0.1287], ["Si", 0.2075, 0.7538, 0.5529]]}, "structure_after_r2scan": {"lattice_angstrom": [[12.207, -0.099, 0.154], [-0.099, 12.158, -0.199], [0.154, -0.199, 11.56]], "sites_fractional": [["Si", 0.4918, 0.0588, 0.6279], ["N", 0.8959, 0.7585, 0.9986], ["N", 0.1335, 0.1703, 0.0593], ["N", 0.8903, 0.8016, 0.7578], ["N", 0.2812, 0.2889, 0.771], ["Al", 0.2283, 0.4348, 0.8021], ["N", 0.0832, 0.2762, 0.6141], ["Al", 0.4501, 0.3065, 0.025], ["Al", 0.6762, 0.0027, 0.266], ["N", 0.9352, 0.1694, 0.2291], ["Si", 0.2525, 0.985, 0.6866], ["N", 0.624, 0.5157, 0.1394], ["N", 0.6393, 0.056, 0.1205], ["Al", 0.3994, 0.9091, 0.8932], ["N", 0.3243, 0.8201, 0.0002], ["N", 0.5182, 0.8254, 0.8466], ["N", 0.2664, 0.9494, 0.8267], ["N", 0.1355, 0.9135, 0.072], ["Al", 0.0627, 0.0341, 0.05], ["Si", 0.026, 0.3855, 0.6827], ["N", 0.3638, 0.0159, 0.1642], ["Al", 0.0337, 0.4117, 0.9361], ["Al", 0.6865, 0.8077, 0.3521], ["Si", 0.4229, 0.3134, 0.2383], ["Al", 0.1967, 0.8579, 0.928], ["Si", 0.3752, 0.5861, 0.6612], ["N", 0.6921, 0.1562, 0.3103], ["N", 0.1852, 0.702, 0.4198], ["Si", 0.3678, 0.1062, 0.4844], ["N", 0.9309, 0.1252, 0.7465], ["N", 0.6627, 0.8134, 0.0137], ["Al", 0.239, 0.4633, 0.0965], ["Al", 0.9744, 0.8276, 0.888], ["N", 0.9647, 0.3488, 0.8147], ["Si", 0.3691, 0.4783, 0.3943], ["N", 0.0722, 0.7382, 0.6149], ["Al", 0.8545, 0.0588, 0.882], ["N", 0.2469, 0.6147, 0.0749], ["N", 0.104, 0.4951, 0.7418], ["Si", 0.1135, 0.4264, 0.3441], ["N", 0.7482, 0.2822, 0.1544], ["N", 0.5038, 0.1359, 0.5015], ["N", 0.2429, 0.415, 0.3897], ["Si", 0.235, 0.2707, 0.3718], ["Si", 0.3861, 0.8849, 0.5151], ["Al", 0.5839, 0.7787, 0.1552], ["N", 0.6679, 0.3336, 0.4882], ["N", 0.3811, 0.5867, 0.3008], ["Al", 0.233, 0.2523, 0.9276], ["N", 0.8756, 0.9226, 0.5898], ["N", 0.4649, 0.3787, 0.3602], ["Al", 0.2672, 0.9028, 0.1332], ["Al", 0.6182, 0.9334, 0.9129], ["N", 0.8748, 0.5857, 0.8193], ["N", 0.6264, 0.5941, 0.8794], ["N", 0.2709, 0.2024, 0.4861], ["N", 0.7304, 0.5752, 0.6588], ["N", 0.3521, 0.1912, 0.9892], ["Si", 0.3434, 0.7168, 0.0935], ["N", 0.3644, 0.9815, 0.4135], ["Al", 0.47, 0.1497, 0.8655], ["N", 0.9834, 0.9839, 0.9187], ["Al", 0.0415, 0.2636, 0.1557], ["N", 0.5011, 0.6606, 0.6601], ["Al", 0.0399, 0.6494, 0.4662], ["N", 0.2604, 0.8787, 0.5884], ["Al", 0.0179, 0.1381, 0.6042], ["Al", 0.4199, 0.9226, 0.2816], ["Si", 0.9009, 0.619, 0.9583], ["Al", 0.4897, 0.0697, 0.091], ["N", 0.1839, 0.3964, 0.9584], ["N", 0.5684, 0.8828, 0.2695], ["N", 0.2609, 0.6604, 0.6534], ["Al", 0.1272, 0.6516, 0.0021], ["N", 0.6976, 0.789, 0.6791], ["N", 0.7589, 0.264, 0.7261], ["Si", 0.9791, 0.1983, 0.3707], ["Al", 0.1285, 0.6466, 0.7328], ["Al", 0.4748, 0.5425, 0.1734], ["N", 0.9415, 0.3576, 0.0646], ["Al", 0.0496, 0.0564, 0.7989], ["Al", 0.79, 0.2985, 0.5622], ["Si", 0.8741, 0.2448, 0.8055], ["N", 0.727, 0.7215, 0.2081], ["Si", 0.643, 0.1891, 0.174], ["N", 0.8715, 0.2973, 0.396], ["Si", 0.942, 0.7929, 0.6086], ["N", 0.8602, 0.5131, 0.2462], ["Si", 0.7457, 0.5752, 0.1896], ["Si", 0.7722, 0.7468, 0.0656], ["Al", 0.5039, 0.6597, 0.4912], ["Al", 0.7033, 0.1177, 0.701], ["Al", 0.7647, 0.6876, 0.777], ["N", 0.5132, 0.2324, 0.1506], ["N", 0.9008, 0.4211, 0.6079], ["N", 0.0958, 0.2747, 0.3387], ["Al", 0.89, 0.4505, 0.3985], ["N", 0.3232, 0.7942, 0.2274], ["Si", 0.9694, 0.477, 0.1478], ["N", 0.1383, 0.0677, 0.6769], ["N", 0.724, 0.3913, 0.9405], ["N", 0.7477, 0.1127, 0.5465], ["N", 0.4243, 0.519, 0.5249], ["N", 0.3895, 0.4148, 0.1264], ["N", 0.6422, 0.6907, 0.4375], ["Si", 0.7915, 0.8912, 0.7085], ["Al", 0.5876, 0.5523, 0.7239], ["Al", 0.5386, 0.3966, 0.519], ["N", 0.5584, 0.1203, 0.7359], ["Al", 0.5501, 0.7132, 0.9395], ["Al", 0.5453, 0.8049, 0.692], ["Si", 0.8075, 0.3092, 0.0235], ["N", 0.4963, 0.0219, 0.941], ["Al", 0.6385, 0.1859, 0.4598], ["Si", 0.843, 0.5126, 0.6986], ["N", 0.4796, 0.6796, 0.0862], ["N", 0.961, 0.0934, 0.463], ["N", 0.4951, 0.9164, 0.6043], ["Si", 0.8122, 0.2312, 0.2719], ["N", 0.7847, 0.5958, 0.0409], ["Si", 0.835, 0.0128, 0.4806], ["N", 0.0987, 0.4364, 0.194], ["N", 0.0259, 0.5066, 0.4178], ["N", 0.5557, 0.4068, 0.6901], ["N", 0.769, 0.9382, 0.3699], ["N", 0.3496, 0.0792, 0.639], ["N", 0.0078, 0.5568, 0.0221], ["N", 0.105, 0.7387, 0.8772], ["N", 0.739, 0.9879, 0.809], ["Al", 0.2225, 0.2127, 0.6419], ["N", 0.8322, 0.1956, 0.9388], ["Al", 0.427, 0.3689, 0.7713], ["N", 0.3593, 0.5038, 0.7767], ["Si", 0.312, 0.7068, 0.3466], ["Si", 0.6749, 0.5131, 0.9916], ["N", 0.512, 0.3004, 0.883], ["N", 0.4004, 0.7593, 0.4491], ["N", 0.3061, 0.2352, 0.2491], ["N", 0.8925, 0.696, 0.5119], ["Al", 0.7431, 0.6842, 0.546], ["Al", 0.6421, 0.3347, 0.8044], ["Al", 0.2806, 0.1421, 0.1243], ["Si", 0.209, 0.7512, 0.5609]]}, "run_times": ["r²SCAN and HSE06 on the channel's crystal in our DFT code (4 atoms): 11 s on 16 vCPUs (Intel Xeon).", "melt, quench and vibrations of the glass with PET-MAD, 6 runs (143 atoms): 4,135 to 4,321 s each on 4 vCPUs (AMD EPYC).", "r²SCAN relaxation of the glass in our DFT code, 6 runs (143 atoms): 68 to 460 s each on 16 vCPUs (AMD EPYC).", "levels of the glass in our DFT code, once with HSE06 and twice with dielectric-dependent PBE0, 6 runs (143 atoms): 167 to 442 s each on 16 vCPUs (AMD EPYC, Intel Xeon).", "melt and quench of the insulator on the channel with PET-MAD, 10 runs (319 atoms): 769 to 3,129 s each on 16 vCPUs (AMD EPYC, Intel Xeon).", "r²SCAN relaxation of the stack in our DFT code, 10 runs (409 atoms): 404 to 847 s each on 16 vCPUs (AMD EPYC, Intel Xeon)."]}